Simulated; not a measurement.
{"formula": "MoS2", "space_group": "P6_3/mmc", "property": "point defect", "of": {"defect": "interstitial Li"}, "method": {"name": "DD-RSH-CAM supercell at one k-point, with the atoms relaxed from where r²SCAN+rVV10 left them after a search in PBEsol, and corrected for its size, with r²SCAN+rVV10's changes of energy in a larger supercell of 114 atoms", "program": "VASP 6.6.1, with our DFT code for the band gap and the permittivities, and pydefect 0.10.1 for the correction", "known_error": "This sort of defect wasn't checked systematically, but donors' levels deeper than 0.1 eV were 0.4 eV from measured ones on average, and anion vacancies' 0.2 eV; those tests had no larger supercell and no relaxation in the hybrid. This method failed a later check on impurities of many sorts, though it would have passed without the cases in Ge. It missed 6 of 24 measured levels, and we allowed at most a fifth. With each missed one put at a band edge, it was off by 19% of the gap on average, and a guess of mid-gap by 28%. That leaves out 82 more, which it hadn't settled or hadn't been run for. Of the 17 in hosts other than Ge it missed 3, and was off by 14%, against that guess's 25%."}, "notes": ["Charges from +1 to −1 were calculated, in a supercell of 54 atoms whose images lie 9.5 Å apart. There, at one mean-value k-point, away from Γ, VASP relaxed nine defect structures with PBEsol, and then, with r²SCAN+rVV10, the best at each charge that the defect held. A relaxation stops, often at its first step in the second functional, once it is predicted to gain under 4 meV more in the first or 8 meV in the second, and that gain is counted. One that runs out of steps may have up to 50 meV left. The size correction (after Kumagai and Oba) uses a static permittivity of 5.8 to 14.8 by axis.", "Only its likeliest places were calculated, so a lower one may have been missed. Only the nearest neighbours are listed, so longer bonds may be left out.", "A shallow level's depth isn't the hybrid's own, since the model takes its mass and permittivity from the study in r²SCAN."], "caution": "Some of these results are doubtful; see the notes after them.", "structure": {"cell": {"a": 3.173, "c": 12.435}, "sites": [["Mo", "2c", "1/3", "2/3", 0.25], ["S", "4f", "1/3", "2/3", 0.6249]], "relaxed_in": "r²SCAN+rVV10", "starting_structure": "a measured one from the Crystallography Open Database"}, "values": {"host_band_gap_eV": 1.47, "stable_charges": [1, 0], "transition_levels": [{"charges": "+1/0", "above_valence_band_eV": 1.38, "below_conduction_band_eV": 0.09, "kind": "shallow donor"}]}, "ground_state": {"method": "r²SCAN+rVV10", "program": "our DFT code", "energy_above_hull_meV_per_atom": 0, "magnetic_order": "none"}, "notes_on_the_results": {"notes": ["VASP then relaxed the perfect cell and four of the defect's structures in DD-RSH-CAM, on the same lattice but without dispersion forces. The perfect cell's atoms moved by up to 0.02 Å, which gained 0.23 eV, and the defect's structures were given the same moves beforehand. The valence-band top is the perfect cell's highest level, moved by r²SCAN's step from its k-point to the true top. The gap of 1.47 eV is DD-RSH-CAM's by our DFT code on r²SCAN's structure, less the 0.01 eV by which relaxing narrowed it at the cell's k-point. DD-RSH-CAM's share of exact exchange falls from 100% at short range to 8% at long range, which is the inverse of the crystal's electronic permittivity, and is half way between at 0.3 Å. Where a band edge is made of d levels whose shell isn't full, DD-RSH-CAM's gap can be far too wide: by 1 to 3 eV in the monoxides from MnO to NiO (Liu et al., 2020, J. Phys.: Condens. Matter 32, 015502). In our tests it is 0.7 eV too wide in TiO₂, whose shell is empty, and in LiCoO₂, whose cobalt has no moment, it is 6.5 eV where HSE06 gives 4.2.", "With r²SCAN+rVV10, VASP also relaxed the states that are stable or nearly so in a larger supercell, of 114 atoms whose images lie 13.8 Å apart, and corrected them likewise. That changed their energies by +0.06 eV at +1. DD-RSH-CAM wasn't run in that cell, and its energies at those charges are given the same changes.", "As the Fermi level rises through the gap, the defect's charge goes from +1 to 0. (+1/0) is shallow: no deeper state of its electron was found, and a hydrogen-like model with a calculated band mass of 0.78 free-electron masses binds it by roughly 0.09 eV. No negative state was found to be stable in the gap (though the crossing (+1/−1) lies only 0.25 eV inside the conduction band).", "Counting from the valence-band top, the study from r²SCAN+rVV10's energies, in HSE06's gap of 1.5 eV, has (+1/0) shallow, about 0.09 eV from the conduction-band bottom by a hydrogen-like model.", "At a charge of +1, it has 6 S at 2.46 to 2.49 Å.", "At a charge of −1 it can rearrange, but the best such structure that was found misses being stable by 0.59 eV where it comes nearest: it has 4 S at 2.18 to 2.27 Å.", "The defect's own relaxation in DD-RSH-CAM gained 0.00 eV at +1, 0.03 eV at 0 and 0.05 eV at −1.", "These further numbers aren't settled. Another state at a charge of 0 isn't counted, since some of the charge is in a band. If it is counted, then by DD-RSH-CAM's own states, at +1, 0 and −1, (+1/0) lies 0.01 eV below the conduction-band bottom. The energy of so spread an electron depends on the cell. At its one k-point, the perfect crystal's lowest empty level lies 0.38 eV above the conduction-band bottom, and the electron gains up to 0.16 eV by exchange with itself.", "The functionals r²SCAN+rVV10, HSE06 and DD-RSH-CAM agree that this defect can turn positive (a donor level), and that it is stable at a charge of +1 and 0. A level counts here however deep it is, and needn't dope the crystal. The one level that can be compared is (+1/0): r²SCAN+rVV10, HSE06 and DD-RSH-CAM make it shallow by the same hydrogen-like model, and differ by under 1% of the gap. These results aren't independent: each hybrid starts from r²SCAN+rVV10's structures and spins and tries no other charge, and r²SCAN+rVV10 takes HSE06's band edges.", "Across a series of dopants between the atoms in this crystal, r²SCAN+rVV10 and HSE06 mostly agree on the trend of the levels that both give as values. Among 18 dopants, 64 pairs of those levels have the same charges and lie at least 5% of the gap apart in some functional, and both put 55 of these pairs in the same order. That leaves out any level that one of them doesn't settle, on which they may agree less. On whether a dopant can turn positive, negative, both or neither anywhere in the gap, they agree for 22 of the 23 whose stable charges both give. DD-RSH-CAM has too few of those levels to be compared.", "The remaining notes are on the crystal's structure and ground state.", "At its size, the gap in r²SCAN+rVV10 is typically 20 to 40% too narrow, by our tests, and can be under half the real one."]}, "run_times": {"this_property": ["Our DFT code, r²SCAN DFPT permittivity and Born charges with their ground state (6 atoms, 243 k-points, further k-points of its own for the field's response): 32 s on 4 vCPUs (Intel Xeon).", "Our DFT code, RPA@r²SCAN dielectric matrix at one q-point with its ground state (6 atoms, 9 k-points, 973 empty bands, 150 eV screening cutoff): 5 s on 16 vCPUs (AMD EPYC).", "Our DFT code, DD-RSH-CAM single point (6 atoms, 243 k-points): 16 s on 16 vCPUs (AMD EPYC).", "Our DFT code, DD-RSH-CAM's screened stand-in single point with band energies (6 atoms, 243 k-points, bands at 4 k-points): 43 s on 16 vCPUs (AMD EPYC).", "Our DFT code, r²SCAN single point, 2 runs (6 atoms): 4 s (98 k-points) and 9 s (432 k-points) on 4 vCPUs (Intel Xeon).", "Our DFT code, r²SCAN single point with band energies, 4 runs (6 atoms): from 7 s (98 k-points, bands at 8 k-points) to 11 s (98 k-points, bands at 79 k-points) on 4 vCPUs (Intel Xeon), summing to 34 s.", "Our DFT code, HSE06 single point with band energies (6 atoms, 243 k-points, bands at 4 k-points): 47 s on 16 vCPUs (Intel Xeon).", "Our DFT code, r²SCAN DFPT Γ-point phonons, permittivity and Born charges with their ground state (6 atoms, 243 k-points, further k-points of its own for the field's response): 12 s on 16 vCPUs (Intel Xeon).", "pydefect, finite-size charge corrections, 12 runs: 2 to 3 s each on 4 vCPUs (AMD EPYC), summing to 29 s.", "Its runs, timed or not, include those on the perfect crystal, and the semilocal search for the defect's structures."]}}